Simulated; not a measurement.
{"formula": "AgCoAsO4", "space_group": "I-4", "property": "magnetic ordering temperature, exchange couplings and magnons", "method": {"name": "r²SCAN+U (U = 2.3 eV on Co) fit to collinear orders' energies, with a classical Monte Carlo", "program": "The DFT code and UppASD 6.0.2", "known_error": "On oxides and fluorides with a U it was mostly too low, and came within a quarter of the measured ordering temperature for 7 of 9 in our first test but only 1 of 11 in a second, where it gave 0.1 to 2 times the measured one, and it was far too high for a ferromagnetic iodide."}, "notes": ["These values belong to the calculated collinear order, which may well not be the real one, and another order would have others.", "The couplings are from the energies of collinear orders, with the relaxed crystal held. 20 runs were made, in cells of up to 28 atoms. The k-meshes have 18 to 60 points.", "The Curie–Weiss temperature is much rougher than an ordering temperature, and can have the wrong sign where couplings compete.", "A coupling's neighbours are the number of such pairs that an atom of its first site has, on average.", "With the same couplings, quantum spins S would have mean-field and Curie–Weiss temperatures (S + 1)/S times as large as these classical ones.", "With a U the couplings and magnons may still be too strong. Classical spins order too low, which can hide that in the temperature.", "The remaining notes are on the crystal's structure and ground state.", "In our tests on oxides, the gap in r²SCAN with a U missed measured ones by 0.5 eV on average, and was about as often too wide as too narrow.", "r²SCAN+U can choose the wrong magnetic order, or give one to a crystal that really has none."], "caution": "The crystal's structure or ground state is in some doubt; see the notes after the results.", "structure": {"cell": {"a": 5.338, "c": 7.539}, "sites": [["Ag", "2a", 0, 0, 0], ["Co", "2b", 0, 0, 0.5], ["As", "2c", 0, 0.5, 0.25], ["O", "8g", 0.1535, 0.2845, 0.3741]], "relaxed_in": "r²SCAN+U (U = 2.3 eV on Co)", "starting_structure": "a calculated one from the Alexandria database"}, "values": {"curie_temperature_K": null, "mean_field_temperature_K": null, "curie_weiss_temperature_K": 2.5, "model_keeps_the_order": null, "magnon_bandwidth_meV": null, "mean_spins_with_what_they_induce_μB": {"Co": 3.0}, "chief_couplings": [{"pair": "Co–Co", "distance_Å": 5.34, "neighbours": 8, "J_meV": 0.1}, {"pair": "Co–Co", "distance_Å": 5.34, "neighbours": 4, "J_meV": 0.03}, {"pair": "Co–Co", "distance_Å": 7.55, "neighbours": 4, "J_meV": -0.05}, {"pair": "Co–Co", "distance_Å": 9.24, "neighbours": 8, "J_meV": -0.01}, {"pair": "Co–Co", "distance_Å": 9.24, "neighbours": 8, "J_meV": 0.0}]}, "ground_state": {"method": "r²SCAN+U", "program": "dft", "energy_above_hull_meV_per_atom": 29, "magnetic_order": "ferromagnetic", "kind_of_order_is_decided_in_this_method": false}, "notes_on_the_results": {"notes": ["They are fitted to E = −Σ J e·e over pairs of unit vectors, so a positive J favours parallel spins. There are 7 couplings, out to 9.2 Å, which take in those of longer bonds. Of the couplings, 2 are too small to tell from none, and taken as none. The fit misses the energies by 0.01 meV per spin, where those energies span 0.72 meV per spin.", "All of one atom's couplings add up to: Co +0.64 meV.", "Cooled in UppASD, the model ends in a spiral with a period of about 37 Å, under 0.01 meV per spin below this order. That gain is 1.2% of the cooled state's energy. In that state the Co–Co pairs at 5.34 Å that are parallel in this order have a mean cosine of +0.87, and the Co–Co pairs at 7.55 Å that are parallel in this order have a mean cosine of +0.62. The gain is under twice what the fit misses its own energies by, so it doesn't show which state is really lower.", "In a classical Monte Carlo (UppASD) the cooled state orders at 1.2 K, against 2.5 K in mean field. Since that state isn't the collinear order that was calculated, neither of its temperatures is given as a value.", "The remaining notes are on the crystal's structure and ground state.", "The magnetic order is undecided, since the lowest states are too close to rank with confidence.", "The gap depends on the order: in r²SCAN+U and on the same k-points, another state, with opposed spins and no net moment, has a gap that is 0.10 eV wider."]}, "run_times": {"this_property": ["r²SCAN+U single point, 12 runs (spin-polarised): from 14 s (14 atoms, 60 k-points) to 26 s (28 atoms, 24 k-points) on 16 vCPUs (AMD EPYC), summing to 4.0 min.", "r²SCAN+U single point, 8 runs (spin-polarised): from 19 s (14 atoms, 54 k-points) to 39 s (28 atoms, 18 k-points) on 4 vCPUs (AMD EPYC), summing to 3.8 min.", "UppASD, classical Heisenberg Monte Carlo temperature scan with the model's ground state (1 spin and 16 couplings per cell, supercells of some thousands of spins): 38 s on 16 vCPUs (AMD EPYC).", "Together these used 89 vCPU-minutes."]}}